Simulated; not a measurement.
{"formula": "Y7SbSe5", "space_group": "Cmcm", "property": "relaxed structure and formation energy", "method": {"name": "r²SCAN+rVV10", "program": "dft", "known_error": "On compounds with a large volume per atom in our tests, it missed measured formation enthalpies by 0.06 eV per atom and volumes by 1.7% on average. Its competing phases and elements may have used any of our builds. Put on one zero, their energies agreed within 0.13 meV per atom in nine of ten, but about one magnetic run in fifty ended in another state."}, "notes": ["A learned potential took the relaxation's first steps, and DFT finished it. No distortion of lower symmetry was looked for, except any that an order of spins or orbitals brings, so the crystal may be unstable against one.", "The values with spin–orbit coupling rest on a further run, with no atom moved and the spins started along c. All the others leave it out.", "The hull is built from a list of measured and predicted phases of these elements, in the same method. Most of those were relaxed by a learned potential and then loosely by DFT, which in a few left the potential's cell as it was.", "In our tests the cohesive energies of 22 transition metals missed by 0.4 eV per atom on average, and a compound carries its elements' errors in proportion.", "The states at the Fermi level are averaged over about 0.1 eV.", "A label such as Y1 counts that element's sites, in the structure's order.", "The formation energy is relative to hcp Y (ferromagnetic in r²SCAN+rVV10, unlike the real metal; the moments lower that metal by about 40 meV per Y atom), rhombohedral Sb and trigonal Se.", "Our list of phases has no other structure of this formula, so none was compared."], "caution": "Some of these results are doubtful; see the notes after them.", "structure": {"cell": {"a": 4.059, "b": 13.356, "c": 24.026}, "sites": [["Y", "4c", 0, 0.4765, 0.25], ["Y", "8f", 0, 0.0979, 0.6195], ["Y", "8f", 0, 0.1852, 0.1779], ["Y", "8f", 0, 0.3616, 0.537], ["Sb", "4c", 0, 0.8076, 0.25], ["Se", "4a", 0, 0, 0], ["Se", "8f", 0, 0.2762, 0.0712], ["Se", "8f", 0, 0.4523, 0.6412]], "relaxed_in": "r²SCAN+rVV10", "before_relaxation": {"source": "a calculated one from the Alexandria database", "space_group": "Cmcm", "cell": {"a": 4.082, "b": 13.4, "c": 24.248}, "sites": [["Y", "4c", 0, 0.4785, 0.25], ["Y", "8f", 0, 0.0961, 0.6186], ["Y", "8f", 0, 0.1857, 0.1777], ["Y", "8f", 0, 0.3612, 0.5369], ["Sb", "4c", 0, 0.8082, 0.25], ["Se", "4a", 0, 0, 0], ["Se", "8f", 0, 0.2767, 0.0715], ["Se", "8f", 0, 0.451, 0.6414]]}}, "values": {"formation_energy_eV_per_atom": -1.799, "energy_above_hull_meV_per_atom": 0, "cohesive_energy_eV_per_atom": 5.39, "band_gap_eV": 0.0, "states_at_fermi_level_per_eV_per_atom": 0.46, "unenhanced_sommerfeld_coefficient_mJ_per_K2_per_mol_of_atoms": 1.09, "density_g_per_cm3": 5.81, "volume_Å3_per_atom": 25.05, "magnetic_order": "ferromagnetic", "kind_of_order_is_decided_in_this_method": false, "net_moment_μB_per_formula_unit": 0.83, "formation_energy_with_spin_orbit_eV_per_atom": -1.798, "band_gap_with_spin_orbit_eV": 0.0, "states_at_fermi_level_with_spin_orbit_per_eV_per_atom": 0.46, "dimensions_of_bonding": 3, "is_polar": false, "nearest_neighbours_Å": {"Y–Se": 2.78, "Y–Sb": 3.03}, "neighbours": {"Y1": "2 Se at 2.78 Å and 2 Sb at 3.03 Å [YSe₂Sb₂, with angles of 84, 105 and 140°]", "Y2": "5 Se (2 at 2.86, 2 at 2.88 and 1 at 3.15 Å) and 1 Sb at 3.38 Å", "Y3": "3 Se (1 at 2.84 and 2 at 2.87 Å), 2 Sb at 3.13 Å and 1 Y at 3.47 Å", "Y4": "6 Se at 2.78 to 2.89 Å [YSe₆ octahedron]", "Sb": "8 Y (2 at 3.03, 4 at 3.13 and 2 at 3.38 Å)", "Se1": "6 Y (4 at 2.89 and 2 at 3.15 Å)", "Se2 and Se3": "6 Y at 2.78 to 2.88 Å"}, "lowest_mixture_of_other_formulas": [{"formula": "YSe", "space_group": "Fm-3m", "share_of_atoms": 0.769, "formation_energy_eV_per_atom": -2.041, "structure_is_from": "the Materials Project"}, {"formula": "Y5Sb3", "space_group": "P6_3/mcm", "share_of_atoms": 0.205, "formation_energy_eV_per_atom": -1.117, "structure_is_from": "the Materials Project"}, {"formula": "Y", "share_of_atoms": 0.026}], "energy_above_that_mixture_meV_per_atom": 0}, "notes_on_the_results": {"notes": ["Through its 2 to 6 Se, each Y shares edges with 0 to 12 Y, and corners with 6 to 10 Y (Y–Se–Y 83 to 180°). That count leaves out Sb.", "The magnetic order is undecided, since a rougher run with opposed spins, which are slight within the atomic spheres, ended near or below parallel spins and wasn't followed up. DFT often gives a metal weak moments that the real one lacks, so this one's may not be real."]}, "run_times": {"relaxation_and_ground_state": ["The learned potential PET-MAD, first guess at the structure, which DFT may not use (26 atoms): 17 s on 4 vCPUs (AMD EPYC).", "r²SCAN+rVV10 single point, 12 runs: from 11 s (26 atoms, 48 k-points, light settings) to 3.4 min (26 atoms, 160 k-points, spin-polarised) on 16 vCPUs, summing to 15 min.", "r²SCAN+rVV10 relaxation, 2 runs (26 atoms, 54 k-points): 45 s (5 steps) and 2.1 min (spin-polarised, 6 steps) on 16 vCPUs (Intel Xeon).", "r²SCAN+rVV10 single point with band energies (26 atoms, 160 k-points, bands at 90 k-points, spin-polarised): 3.6 min on 16 vCPUs (Intel Xeon).", "r²SCAN+rVV10 single point with density of states (26 atoms, 54 k-points, 432-point k-mesh for the density of states, spin-polarised): 1.9 min on 16 vCPUs (Intel Xeon).", "r²SCAN+rVV10+SOC single point with density of states (26 atoms, 54 k-points, 432-point k-mesh for the density of states): 9.9 min on 16 vCPUs (Intel Xeon).", "Together these used 8.9 vCPU-hours."]}}